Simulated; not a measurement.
{"formula": "NaEuTi2O6", "space_group": "Pmn2_1", "property": "magnetic ground state among collinear orders", "method": {"name": "r²SCAN", "program": "dft", "known_error": "On compounds whose moments are Eu's in our tests, it told rightly whether a magnet has a net moment or is an antiferromagnet in 40 of 65, gave a net moment to 25 of the 51 antiferromagnets, and gave moments to all 6 that have no magnetic order. Its competing phases and elements may have used any of our builds. Put on one zero, their energies agreed within 0.13 meV per atom in nine of ten, but about one magnetic run in fifty ended in another state."}, "notes": ["The moments are spins alone, and a site's is that within a sphere whose radius is about 0.4 of its atom's shortest bond.", "A label such as O2 counts that element's sites, in the structure's order.", "r²SCAN puts Eu's filled 4f levels too high, which narrows the gap of a compound of divalent Eu or closes it, and its volume can be 5% too small. It also binds trivalent Eu too weakly, by about 0.6 eV for each Eu atom beyond its usual error, in our test against measurement.", "Beside the open 4f shell of trivalent Ce, Eu or Yb, the gap in r²SCAN usually opens at the 4f levels, and was 4 to 8 times too narrow in our tests on five oxides."], "caution": "Some of these results are doubtful; see the notes after them.", "values": {"magnetic_order": "ferromagnetic", "kind_of_order_is_decided_in_this_method": true, "net_moment_μB_per_formula_unit": 6.0, "magnetisation_T": 0.63, "site_moments_μB": {"Eu": 5.99, "O2": -0.04, "O4": -0.03}, "list_of_orders": [{"order": "parallel spins", "energy_meV_per_magnetic_atom": 0}, {"order": "spins opposed in none of the Eu–Eu pairs at 5.15 Å, none at 5.35 Å and all at 5.45 Å", "energy_meV_per_magnetic_atom": 2.5}, {"order": "spins opposed in half of the Eu–Eu pairs at 5.15 Å, none at 5.35 Å and none at 5.45 Å", "energy_meV_per_magnetic_atom": 3.2}, {"order": "spins opposed in half of the Eu–Eu pairs at 5.15 Å, none at 5.35 Å and all at 5.45 Å", "energy_meV_per_magnetic_atom": 4.0}]}, "structure": {"cell": {"a": 7.655, "b": 5.451, "c": 5.353}, "sites": [["Na", "2a", 0, 0.2239, 0], ["Eu", "2a", 0, 0.7001, 0.496], ["Ti", "4b", 0.2477, 0.2394, 0.4898], ["O", "2a", 0, 0.2655, 0.5651], ["O", "2a", 0, 0.7701, 0.925], ["O", "4b", 0.2102, 0.9476, 0.3058], ["O", "4b", 0.2196, 0.4571, 0.2149]], "relaxed_in": "r²SCAN", "starting_structure": "a calculated one from the Alexandria database"}, "ground_state": {"method": "r²SCAN", "program": "dft", "energy_above_hull_meV_per_atom": 25}, "notes_on_the_results": {"notes": ["By their coarse meshes of k-points, the list's energies can be several meV off.", "The crystal lies 25 meV per atom above another structure of this formula, one from our own calculations in space group Pmc2_1.", "Its Eu has a moment of about 6 μB, which marks it as trivalent, or nearly so. The real trivalent ion has no moment in its ground state, since its orbital moment, which is left out here, cancels its spin. r²SCAN also puts its one empty majority-spin 4f level at or just above the Fermi level, which closes any real gap or makes it far too narrow.", "The pairs that O bridges at over 140° are Eu–O–Eu at 5.15 Å (164°) and 5.35 Å (163°).", "This is the lowest state found from eight collinear starts. The list's distances and energies, per Eu, are from rougher runs with fewer k-points, on the structure relaxed from parallel spins. With the full k-points, and relaxed only where that promised a gain, the best other state lies 2.5 meV per Eu higher. The list leaves out further states, from +4.7 up."]}}